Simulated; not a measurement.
{"formula": "BaInAl", "space_group": "C2/m", "property": "electric field gradients and quadrupole couplings", "method": {"name": "r²SCAN", "program": "dft", "known_error": "In our tests on 74 crystals, 83 quadrupole couplings of various elements lay typically 10% from the measured ones, and within 25% four times in five, though small ones can be far off."}, "notes": ["The gradients are for atoms at rest. Vzz is the tensor's principal value of largest size. A coupling is the size of eQVzz/h, for the isotope's tabulated quadrupole moment Q (Stone, IAEA, INDC(NDS)-0833, 2021).", "Spin–orbit coupling is left out, which can move the gradients at and beside In. In our tests it moved some heavy elements' by next to nothing, and Bi's in Bi₂Se₃ by over half."], "caution": "Some of these results are doubtful; see the notes after them.", "values": {"sites": {"Ba": {"Vzz_1e21_V_per_m2": 7.48, "asymmetry": 0.33, "isotope": "137Ba", "quadrupole_coupling_size_MHz": 42.7, "highest_NQR_line_MHz": 21.7}, "In": {"Vzz_1e21_V_per_m2": 2.6, "asymmetry": 0.82, "isotope": "115In", "quadrupole_coupling_size_MHz": 48.5, "highest_NQR_line_MHz": 7.62}, "Al": {"Vzz_1e21_V_per_m2": -0.71, "asymmetry": 0.42, "Vzz_axis": "at 15° to its shortest bond (to Al)", "isotope": "27Al", "quadrupole_coupling_size_MHz": 2.51, "highest_NQR_line_MHz": 0.73}}}, "structure": {"cell": {"a": 11.757, "b": 5.106, "c": 8.259, "beta": 133.55}, "sites": [["Ba", "4i", 0.2484, 0, 0.1923], ["In", "4i", 0.4224, 0, 0.7551], ["Al", "4i", 0.0697, 0, 0.4183]], "relaxed_in": "r²SCAN", "starting_structure": "a calculated one from the Alexandria database"}, "ground_state": {"method": "r²SCAN", "program": "dft", "energy_above_hull_meV_per_atom": 10, "magnetic_order": "none"}, "notes_on_the_results": {"notes": ["By Löwdin's projections, Al's p orbital along the axis of Vzz holds 0.74 electrons, and the two across it 0.71 each on average. These counts move charge from anions to cations, so they compare only between sites with like neighbours, and to about 0.03 electron. In our tests an imbalance of under 0.2 electron followed the gradient poorly.", "At Ba and In, a coarser mesh of k-points may change the gradient by up to a quarter, or by 0.04 × 10²¹ V/m² where it is small.", "Where the asymmetry is near 1, Vzz's sign and axis say little."]}, "run_times": {"this_property": ["r²SCAN single point with electric field gradients, 2 runs (6 atoms): 9 s (1,176 k-points) and 16 s (2,304 k-points) on 16 vCPUs (AMD EPYC).", "r²SCAN single point (6 atoms, 500 k-points): 20 s on 4 vCPUs (AMD EPYC).", "Together these used 8.0 vCPU-minutes."]}}